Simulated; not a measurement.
{"formula": "Ba3CaIr2O9", "space_group": "C2/c", "property": "vacancy", "of": {"defect": "Ba vacancy", "site": ["Ba", "4e", 0, -0.0001, 0.25], "charge": 0}, "method": {"name": "r²SCAN supercell, relaxed in a fixed cell", "program": "dft", "known_error": "In 25 pure metals the vacancy's energy was 0.3 eV from the measured one on average and up to 1.1 eV off; no alloy or metallic compound was checked, and of magnetic compounds only two oxides, whose O vacancies were 0.3 and 0.9 eV too high."}, "notes": ["It is in an antiferromagnetic supercell of 120 atoms that repeats every 11.8 Å.", "In the compound the chemical potential of Ba is at most its element's, and wherever it is lower, the vacancy costs less by as much.", "An element's sites are numbered in the order in which the structure lists them.", "The values leave out spin–orbit coupling.", "The remaining notes are on the crystal's structure and ground state.", "The crystal's structure is within 0.1 Å of space group P6_3/mmc.", "Without a U, r²SCAN can turn an insulating oxide or halide with moments into a metal.", "The magnetic orders were compared without spin–orbit coupling, which is strong on Ir, and can change which is lowest.", "r²SCAN can give a metal moments that are too large, or that the real one lacks, and can choose the wrong order."], "caution": "The crystal's structure or ground state is in some doubt; see the notes after the results.", "structure": {"cell": {"a": 5.895, "b": 10.217, "c": 14.572, "beta": 90.3}, "sites": [["Ba", "4e", 0, -0.0001, 0.25], ["Ba", "8f", 0.001, 0.3333, 0.5863], ["Ca", "4a", 0, 0, 0], ["Ir", "8f", 0.0022, 0.3332, 0.1638], ["O", "4e", 0, 0.4886, 0.25], ["O", "8f", 0.0041, 0.1795, 0.0882], ["O", "8f", 0.2268, 0.4103, 0.4131], ["O", "8f", 0.2334, 0.2554, 0.2515], ["O", "8f", 0.2354, 0.4104, 0.09]], "relaxed_in": "r²SCAN", "starting_structure": "a calculated one from the Materials Project"}, "values": {"formation_energy_with_its_atom_put_in_its_element_eV": 7.0, "the_same_with_no_atom_moved_eV": 7.82, "element_as": "bcc Ba (space group Im-3m)", "change_of_net_moment_muB": 0.1}, "ground_state": {"method": "r²SCAN", "program": "dft", "energy_above_hull_meV_per_atom": 8, "magnetic_order": "antiferromagnetic"}, "notes_on_the_results": {"notes": ["Of the sites that DFT relaxed, the cheapest is Ba1.", "Relaxing moves the nearest atoms: 12 O by 0.10 Å outwards on average.", "A learned potential (PET-OMat) gave DFT its first guesses, and found no other low minimum by pushing the atoms around this vacancy. Also relaxed: Ba2, 0.16 eV higher (its largest move is O's 0.22 Å); another Ba2, 0.16 eV higher (its largest move is O's 0.22 Å). That comparison is only on the relaxation's coarser k-points.", "The remaining notes are on the crystal's structure and ground state.", "Another structure of this formula, one from the Materials Project in space group P-3m1, lies 5 meV per atom below the crystal.", "In its magnetic order, a distortion strains the crystal by up to 0.5% and shifts atoms by up to 0.06 Å, which is averaged out in the structure that is given.", "Spin–orbit coupling takes the ground state's density of states at the Fermi level from 0.22 to 0.52 per eV per atom. So large a change may come from a sharp peak, and is then unreliable.", "By the formula's charges, its Ir has four 5d electrons, and in an octahedron spin–orbit coupling usually leaves such an ion with no moment (J = 0). So the real crystal may well have no moments on Ir, and no order of them. In our tests K₂OsBr₆ and Ba₂YIrO₆ kept their moments even with the coupling, though both are really non-magnetic (Warzanowski et al., doi:10.1103/PhysRevB.108.125120, 2023; and Hammerath et al., arXiv:1707.06027, 2017)."]}, "run_times": {"this_property": ["Choice of a supercell: 1 s on 16 vCPUs (AMD EPYC).", "The learned potential PET-OMat, relaxations of a supercell with a vacancy (119 atoms, 3 defect positions): 1.9 min on 16 vCPUs (AMD EPYC).", "r²SCAN relaxation in a fixed cell, 4 runs (12 k-points, spin-polarised): from 3.8 min (120 atoms, 5 steps) to 6.0 min (119 atoms, 4 steps) on 16 vCPUs (AMD EPYC), summing to 18 min.", "r²SCAN single point, 5 runs (spin-polarised): from 42 s (60 atoms, 24 k-points) to 3.4 min (60 atoms, 180 k-points) on 16 vCPUs (AMD EPYC), summing to 13 min.", "r²SCAN single point (119 atoms, 90 k-points, spin-polarised): 12 min on 32 vCPUs (Intel Xeon).", "Together these used 15 vCPU-hours.", "Its runs, timed or not, include those on the perfect crystal, but not any shared ones behind its element's energy."]}}